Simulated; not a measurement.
{"formula": "AgInSiSe4", "space_group": "I-4", "property": "lattice thermal conductivity", "of": {"temperature_K": 300}, "method": {"name": "the phonons' Boltzmann equation with three-phonon, four-phonon and isotope scattering, and wave-like tunnelling between branches, on forces from r²SCAN+rVV10", "program": "The DFT code, phono3py 4.13 and FourPhonon 1.3, with our own scripts for the force constants", "known_error": "In our test of r²SCAN near 300 K on 44 crystals that are bonded in three dimensions, it lay typically 13% above single crystals' measured values and 50% above polycrystals', and one in ten was off by a factor of 2."}, "notes": ["The crystal is taken as perfectly ordered, and any mixing of its elements on one kind of site, as in a solid solution, would usually lower the conductivity, and greatly if their masses differ widely.", "The conductivity is a mean over directions, for the perfect lattice as it is at 0 K, whether or not that survives to this temperature.", "The force constants were fitted to the forces in 206 randomly displaced supercells, with Born charges found by perturbation theory with r²SCAN.", "The strongest bonds set the cubic forces' share, which says little of a loosely held atom.", "The carriers' medians are weighted by the heat that each mode carries, and that of the free path needn't be the product of the other two. These medians follow whichever modes still carry the heat, so more scattering can raise them.", "Branches are counted from the lowest at each wavevector.", "The phonons' mesh has 1,694 wavevectors, and a listed mode's share of the heat is that of all its equivalent wavevectors together. The modes nearest Γ also stand for the longer waves that the mesh misses, so their shares, and those of the lowest frequencies, depend on the mesh. The four-phonon rates are sampled at random, so the lifetime and share of a mode that is scattered mostly that way can be far off.", "Tunnelling between branches is in the conductivity, and is left out of the shares of the heat and of the medians.", "Wavevectors q are in the reciprocal axes of the conventional cell.", "The remaining notes are on the crystal's structure and ground state.", "r²SCAN+rVV10 puts Cu's and Ag's filled d levels too high, so such a compound's gap is typically 0.6 to 1.1 eV too narrow, and can close."], "structure": {"cell": {"a": 5.755, "c": 10.716}, "sites": [["Ag", "2a", 0, 0, 0], ["In", "2c", 0, 0.5, 0.25], ["Si", "2b", 0, 0, 0.5], ["Se", "8g", 0.1952, 0.2497, 0.6287]], "relaxed_in": "r²SCAN+rVV10", "starting_structure": "a calculated one, made by putting other elements into a structure from the Materials Project or the Crystallography Open Database and relaxing it with the learned potential PET-OMat"}, "values": {"conductivity_W_per_m_K": 2.1, "conductivity_by_axis_W_per_m_K": {"a": 2.1, "b": 2.1, "c": 1.9}, "isotopically_pure_conductivity_W_per_m_K": 2.1, "conductivity_in_100_nm_grains_W_per_m_K": 1.2, "conductivity_by_axis_within_one_100_nm_grain_W_per_m_K": {"a": 1.2, "b": 1.2, "c": 1.1}, "frequency_below_which_heat_is_carried_in_100_nm_grains_cm-1": {"50%": 32, "90%": 65}, "percent_of_heat_by_the_lowest_three_branches_in_100_nm_grains": 81, "lattice_thermal_diffusivity_mm2_per_s": 1.4, "isochoric_heat_capacity_MJ_per_m3_K": 1.52, "heat_carriers": {"median_free_path_nm": 72, "median_speed_km_per_s": 1.8, "median_lifetime_ps": 38, "percent_of_heat_capacity_that_carries_half_the_heat": 0.51}, "frequency_below_which_heat_is_carried_cm-1": {"50%": 26, "90%": 51}, "percent_of_heat_by_frequency_cm-1": {"0 to 20": 33, "20 to 30": 29, "30 to 40": 21, "40 to 50": 6, "50 to 60": 4, "60 to 70": 2, "over 70": 5}, "percent_of_heat_by_branch": {"1": 34, "2": 27, "3": 28, "4": 2, "5": 2, "6": 1, "7 to 21": 5}, "modes_that_carry_the_most_heat": [{"branch": 3, "at": "q = (1/11, 0, 0)", "equivalent_wavevectors": 4, "frequency_cm-1": 17, "speed_km_per_s": 3.2, "lifetime_ps": 88, "percent_of_heat": 4.9}, {"branch": 3, "at": "q = (1/11, 0, 1/7)", "equivalent_wavevectors": 8, "frequency_cm-1": 24, "speed_km_per_s": 3.3, "lifetime_ps": 46, "percent_of_heat": 4.3}, {"branch": 1, "at": "q = (1/11, 0, 1/7)", "equivalent_wavevectors": 8, "frequency_cm-1": 10, "speed_km_per_s": 1.5, "lifetime_ps": 170, "percent_of_heat": 3.5}, {"branch": 1, "at": "q = (1/11, 0, 0)", "equivalent_wavevectors": 4, "frequency_cm-1": 11, "speed_km_per_s": 2.2, "lifetime_ps": 120, "percent_of_heat": 3.4}, {"branch": 3, "at": "q = (0, 0, 1/7)", "equivalent_wavevectors": 2, "frequency_cm-1": 14, "speed_km_per_s": 3.1, "lifetime_ps": 160, "percent_of_heat": 3.3}, {"branch": 3, "at": "q = (1/11, 1/11, 0)", "equivalent_wavevectors": 4, "frequency_cm-1": 26, "speed_km_per_s": 3.2, "lifetime_ps": 61, "percent_of_heat": 2.9}, {"branch": 2, "at": "q = (1/11, 0, 0)", "equivalent_wavevectors": 4, "frequency_cm-1": 11, "speed_km_per_s": 2.1, "lifetime_ps": 94, "percent_of_heat": 2.2}, {"branch": 3, "at": "q = (1/11, 1/11, 1/7)", "equivalent_wavevectors": 8, "frequency_cm-1": 32, "speed_km_per_s": 3.2, "lifetime_ps": 27, "percent_of_heat": 2.1}], "heat_capacity_weighted_anharmonic_linewidth_percent_of_frequency": 2.2, "cubic_forces_at_classical_thermal_displacements_percent_of_harmonic": 19, "four_phonon_percent_of_heat_carrying_phonons_scattering": 16, "tunnelling_percent_of_conductivity": 3}, "ground_state": {"method": "r²SCAN+rVV10", "program": "dft", "energy_above_hull_meV_per_atom": 0, "magnetic_order": "none"}, "notes_on_the_results": {"notes": ["The conductivity would be 20% higher without four-phonon scattering, and unchanged in the relaxation-time approximation.", "Our own correction for the longest sound waves, which phono3py's mesh samples poorly, gives 14% of the conductivity.", "The grains' walls are taken to scatter every phonon. The conductivity in grains includes 0.07 W/(m K) of tunnelling, which was calculated again with the walls' scattering added to the modes' widths. The values by axis within one grain include tunnelling.", "Tunnelling isn't calculated again for the mean values without four-phonon scattering and with one isotope of each element, but is held at 0.07 W/(m K).", "By the fitted force constants, the lowest optical mode at Γ is 46 cm⁻¹, moving the atoms mostly perpendicular to c, with 44% of its kinetic energy on Ag, 38% on Se and 18% on In; and the lowest mode of the waves that double the cell, at q = (1/2, 0, 1/2), is 37 cm⁻¹, with 40% of its kinetic energy on Se, 38% on Ag and 19% on In. Under 40 cm⁻¹ the fit can be off by tens of cm⁻¹, and can hide a weak instability. A mode can be low because its atoms are heavy, so these shares needn't show which atom is held most loosely.", "A separate calculation of its harmonic spectrum, by frozen waves, found no imaginary mode at its own wavevectors."]}, "run_times": {"this_property": ["Drawing of randomly displaced supercells: 2 s on 4 vCPUs (Intel Xeon).", "r²SCAN+rVV10 single point, 130 runs: from 8 s (21 atoms, 9 k-points) to 1.7 min (35 atoms, 6 k-points) on 4 vCPUs, summing to 59 min.", "r²SCAN+rVV10 single point, 80 runs: from 6 s (21 atoms, 18 k-points) to 50 s (35 atoms, 9 k-points) on 16 vCPUs, summing to 17 min.", "r²SCAN DFPT permittivity and Born charges with their ground state (7 atoms, 5×5×5 k-mesh, further k-points of its own for the field's response): 13 s on 16 vCPUs (AMD EPYC).", "phono3py and FourPhonon, phonon Boltzmann transport with three-phonon scattering and randomly sampled four-phonon processes, after a fit of force constants to given forces (7 atoms, 1,694 three-phonon q-points): 6.0 min on 16 vCPUs (AMD EPYC).", "Together these used 10 vCPU-hours."]}}